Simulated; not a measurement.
{"formula": "MnSiO3", "space_group": "I4_1/a", "property": "refractive index and optical absorption", "method": {"name": "r²SCAN+U by independent particles, moved to HSE06's gap, without excitons, local fields, phonons or spin–orbit coupling", "program": "dft", "known_error": "We have no test on magnets, and in our tests on 54 other crystals with direct gaps over 1.2 eV, it missed the refractive index measured below the gap by 3% on average."}, "notes": ["In a magnet one shift for all transitions is crude, and those within an ion's own shell, which colour many such crystals, are missing.", "The onsets share the error of HSE06's gap. We have no test on such salts of divalent manganese, and in our tests on ten ionic halides without moments, to which it gave 4 to 6 eV, HSE06 was 1.1 to 2.6 eV narrower than the measured band gap.", "The remaining notes are on the crystal's structure and ground state.", "In our tests on oxides of divalent Mn or Ni, the gap in r²SCAN with a U was mostly too narrow, by up to 1.8 eV.", "r²SCAN+U can choose the wrong magnetic order, or give one to a crystal that really has none."], "caution": "The crystal's structure or ground state is in some doubt; see the notes after the results.", "structure": {"origin_choice": 2, "cell": {"a": 11.784, "c": 11.636}, "sites": [["Mn", "8c", 0, 0, 0], ["Mn", "8e", 0, 0.25, 0.3736], ["Mn", "16f", 0.126, 0.0082, 0.2411], ["Si", "4a", 0, 0.25, 0.125], ["Si", "4b", 0, 0.25, 0.625], ["Si", "8d", 0, 0, 0.5], ["Si", "16f", 0.1266, 0.0141, 0.7402], ["O", "16f", 0.03, 0.0627, 0.8268], ["O", "16f", 0.0342, 0.1469, 0.5355], ["O", "16f", 0.0474, 0.4589, 0.3634], ["O", "16f", 0.0655, 0.3333, 0.0341], ["O", "16f", 0.1403, 0.4728, 0.5567], ["O", "16f", 0.1703, 0.0401, 0.0462]], "relaxed_in": "r²SCAN+U (U = 1.7 eV on Mn)", "starting_structure": "a calculated one from the Materials Project"}, "values": {"refractive_index_at_long_wavelengths": 1.8, "electronic_permittivity": 3.23, "refractive_index_at_589_nm": 1.82, "birefringence_at_long_wavelengths": 0.0, "birefringence_at_589_nm": 0.0, "abbe_number": 57, "onset_of_direct_absorption_at_1_per_μm_eV": 4.96, "onset_above_band_gap_eV": 0.81, "onset_of_direct_absorption_at_10_per_μm_eV": 6.78, "direct_absorption_at_589_nm_per_μm": 0, "efficiency_of_an_ideal_solar_cell_0.5_μm_thick_by_direct_absorption_percent": 0.0}, "measured": ["Measured on MnSiO3 (rhodonite, P-1): refractive index 1.733 (at 589 nm).", "Measured on MnSiO3 (rhodonite, P-1): size of the birefringence 0.014 (natural gem material).", "Measured on MnSiO3 (rhodonite, P-1): size of the birefringence 0.013 (single crystal, at 589 nm)."], "ground_state": {"method": "r²SCAN+U", "program": "dft", "energy_above_hull_meV_per_atom": 63, "magnetic_order": "ferrimagnetic"}, "notes_on_the_results": {"notes": ["Every transition is moved up by 0.97 eV, which makes the least direct gap 4.18 eV, as in HSE06. The band gap in HSE06 is 4.15 eV, and without a phonon or the flip of a spin nothing is absorbed between the two.", "The transition across r²SCAN+U's least direct gap, at Γ, is forbidden or nearly so: its Kane energy 2|p|²/m is under 0.01 eV. The first transition at that point whose mean Kane energy is 1 eV or more lies 2.29 eV higher.", "Direct absorption that is under 1 per μm, but can still matter in a thick piece, begins at the least direct gap of 4.18 eV.", "Some polarisation reaches 1 per μm at 4.96 eV, and at 5.15 eV all of them do, a spread of 0.19 eV. By axis, it is first reached at 4.96 eV across c and 5.05 eV along c. In between, the strongest absorption falls back to 0.98 per μm, at 5.04 eV.", "Up to 11 eV, the mean ε₂, smoothed by 0.1 eV, has a peak of 3.1 at 9.0 eV.", "The remaining notes are on the crystal's structure and ground state.", "The crystal lies 63 meV per atom above another structure of this formula, a measured one (COD 1544673) in space group P-1.", "Its opposed Mn moments are equal, as in an antiferromagnet, and it counts as ferrimagnetic only because no symmetry relates their sites."]}, "run_times": {"this_property": ["HSE06 single point with band energies (80 atoms, 4 k-points, bands at 2 k-points, spin-polarised): 90 s on 32 vCPUs (Intel Xeon).", "r²SCAN+U single point with independent-particle optics (80 atoms, 4×4×4 k-mesh, 570 bands, k·p interpolation between the k-points, spin-polarised): 3.6 min on 16 vCPUs (AMD EPYC).", "r²SCAN+U single point with independent-particle optics (80 atoms, 4×4×4 k-mesh, 1 k-point for the optics, 192 empty bands, spin-polarised): 4.0 min on 16 vCPUs (AMD EPYC).", "Together these used 2.8 vCPU-hours."]}}